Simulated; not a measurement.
{"series": "Core levels after adsorption of SiH3(NiPr2) on metals with adsorbed O", "what_changes": "the metal, with its usual cover of O", "about": "These values are gathered from the members' own records, and the series may have further members that aren't given here. A pair of members is compared in the methods that have both. The methods disagree on it if two put it in opposite orders, each by more than any stated margin, and it's otherwise too close to tell if one is within that margin. Signs are counted likewise. A percentage is null where the mean size is within the margin. Agreement between methods doesn't show that they're right.", "quantities": [{"quantity": "Si 2p3/2 binding energy from the Fermi level, in eV", "methods_and_checks": ["Plane-wave PAW DFT in VASP 6.6.1, as the difference of total energies with and without a core hole, corrected on a surface for the hole's periodic images. Each functional takes the same structure, which r²SCAN+rVV10 in our DFT code relaxed, mostly from a learned potential's proposal. Each element's binding energies are tied to one measured line, so the functionals' agreement on their size shows little, and it's their changes between members that test them. The runs have a frozen core, and on our test molecules r²SCAN's 2p shifts of Al, Si, P and S were on average 6 to 7% larger than all-electron PySCF's, by up to 0.6 eV, and some metals' were off by as large a share or more. A small shift whose initial- and final-state parts nearly cancel can be off by a larger one. A member with unlike atoms of an element gives the sort that its note names. Unless the quantity names an element, that atom can be of another element from one member to the next, as the one that binds comes first. Outside metals each face has its own zero, its vacuum level, so a change of binding energy between faces includes that of their potentials, and spectra wouldn't show it as it stands. Members can differ in their site and coverage, and their own records have the known errors."], "members": [{"member": "Mo(110), with half a layer of O in threefold hollows (2×1)", "note": "2p3/2 of Si in SiH3(NiPr2), bonded to 3 H and N; its sort is unchecked against measurements", "r²SCAN": 100.67, "RPBE": 100.68, "PBEsol": 100.6}, {"member": "Ru(0001), with a quarter layer of O in hcp hollows (2×2)", "note": "2p3/2 of Si in SiH3(NiPr2), bonded to 3 H and N, and to Ru of the surface; its sort is unchecked against measurements", "r²SCAN": 100.53, "RPBE": 100.55, "PBEsol": 100.47}], "agreement": {"margin": 0.1, "all methods": {"on_each_member's_sign": {"agree": 2, "disagree": 0}, "on_each_pair's_order": {"agree": 1, "disagree": 0}}, "RPBE against r²SCAN": {"on_each_member's_sign": {"agree": 2, "disagree": 0}, "on_each_pair's_order": {"agree": 1, "disagree": 0}, "mean_difference": 0.015, "mean_absolute_difference_as_percent_of_the_mean_size": 0.0, "mean_absolute_difference_in_changes_between_members_as_percent_of_their_mean_size": 7.1}, "PBEsol against r²SCAN": {"on_each_member's_sign": {"agree": 2, "disagree": 0}, "on_each_pair's_order": {"agree": 1, "disagree": 0}, "mean_difference": -0.065, "mean_absolute_difference_as_percent_of_the_mean_size": 0.1, "mean_absolute_difference_in_changes_between_members_as_percent_of_their_mean_size": 7.1}}}, {"quantity": "shift from free SiH3(NiPr2)'s Si bonded to 3 H and N, in eV", "methods_and_checks": ["Plane-wave PAW DFT in VASP 6.6.1, as the difference of total energies with and without a core hole, corrected on a surface for the hole's periodic images. Each functional takes the same structure, which r²SCAN+rVV10 in our DFT code relaxed, mostly from a learned potential's proposal. Each element's binding energies are tied to one measured line, so the functionals' agreement on their size shows little, and it's their changes between members that test them. The runs have a frozen core, and on our test molecules r²SCAN's 2p shifts of Al, Si, P and S were on average 6 to 7% larger than all-electron PySCF's, by up to 0.6 eV, and some metals' were off by as large a share or more. A small shift whose initial- and final-state parts nearly cancel can be off by a larger one. A member with unlike atoms of an element gives the sort that its note names. Unless the quantity names an element, that atom can be of another element from one member to the next, as the one that binds comes first. Outside metals each face has its own zero, its vacuum level, so a change of binding energy between faces includes that of their potentials, and spectra wouldn't show it as it stands. Members can differ in their site and coverage, and their own records have the known errors."], "members": [{"member": "Mo(110), with half a layer of O in threefold hollows (2×1)", "note": "2p3/2 of Si in SiH3(NiPr2), bonded to 3 H and N; counted from free SiH3(NiPr2)'s Si bonded to 3 H and N; its sort is unchecked against measurements", "r²SCAN": -0.64, "RPBE": -0.76, "PBEsol": -0.62}, {"member": "Ru(0001), with a quarter layer of O in hcp hollows (2×2)", "note": "2p3/2 of Si in SiH3(NiPr2), bonded to 3 H and N, and to Ru of the surface; counted from free SiH3(NiPr2)'s Si bonded to 3 H and N; its sort is unchecked against measurements", "r²SCAN": -0.67, "RPBE": -0.77, "PBEsol": -0.61}], "agreement": {"margin": 0.1, "all methods": {"on_each_member's_sign": {"agree": 2, "disagree": 0}, "on_each_pair's_order": {"agree": 0, "disagree": 0, "too_close_to_tell": 1}}, "RPBE against r²SCAN": {"on_each_member's_sign": {"agree": 2, "disagree": 0}, "on_each_pair's_order": {"agree": 0, "disagree": 0, "too_close_to_tell": 1}, "mean_difference": -0.11, "mean_absolute_difference_as_percent_of_the_mean_size": 16.8, "mean_absolute_difference_in_changes_between_members_as_percent_of_their_mean_size": null}, "PBEsol against r²SCAN": {"on_each_member's_sign": {"agree": 2, "disagree": 0}, "on_each_pair's_order": {"agree": 0, "disagree": 0, "too_close_to_tell": 1}, "mean_difference": 0.04, "mean_absolute_difference_as_percent_of_the_mean_size": 6.1, "mean_absolute_difference_in_changes_between_members_as_percent_of_their_mean_size": null}}}, {"quantity": "N 1s binding energy from the Fermi level, in eV", "methods_and_checks": ["Plane-wave PAW DFT in VASP 6.6.1, as the difference of total energies with and without a core hole, corrected on a surface for the hole's periodic images. Each functional takes the same structure, which r²SCAN+rVV10 in our DFT code relaxed, mostly from a learned potential's proposal. Each element's binding energies are tied to one measured line, so the functionals' agreement on their size shows little, and it's their changes between members that test them. The runs have a frozen core, and on our test molecules r²SCAN's 2p shifts of Al, Si, P and S were on average 6 to 7% larger than all-electron PySCF's, by up to 0.6 eV, and some metals' were off by as large a share or more. A small shift whose initial- and final-state parts nearly cancel can be off by a larger one. A member with unlike atoms of an element gives the sort that its note names. Unless the quantity names an element, that atom can be of another element from one member to the next, as the one that binds comes first. Outside metals each face has its own zero, its vacuum level, so a change of binding energy between faces includes that of their potentials, and spectra wouldn't show it as it stands. Members can differ in their site and coverage, and their own records have the known errors."], "members": [{"member": "Mo(110), with half a layer of O in threefold hollows (2×1)", "note": "1s of N in SiH3(NiPr2), bonded to 2 C and Si; its own record has a doubt; its sort is unchecked against measurements. With a hole in every cell the work function is under 2 eV, so the species probably draws too many electrons.", "r²SCAN": 398.25, "RPBE": 398.33, "PBEsol": 398.38}, {"member": "Ru(0001), with a quarter layer of O in hcp hollows (2×2)", "note": "1s of N in SiH3(NiPr2), bonded to 2 C and Si; its own record has a doubt; its sort is unchecked against measurements. With a hole in every cell the work function is under 2 eV, so the species probably draws too many electrons.", "r²SCAN": 398.01, "RPBE": 398.09, "PBEsol": 398.14}], "agreement": {"margin": 0.1, "all methods": {"on_each_member's_sign": {"agree": 2, "disagree": 0}, "on_each_pair's_order": {"agree": 1, "disagree": 0}}, "RPBE against r²SCAN": {"on_each_member's_sign": {"agree": 2, "disagree": 0}, "on_each_pair's_order": {"agree": 1, "disagree": 0}, "mean_difference": 0.08, "mean_absolute_difference_as_percent_of_the_mean_size": 0.0, "mean_absolute_difference_in_changes_between_members_as_percent_of_their_mean_size": 0.0}, "PBEsol against r²SCAN": {"on_each_member's_sign": {"agree": 2, "disagree": 0}, "on_each_pair's_order": {"agree": 1, "disagree": 0}, "mean_difference": 0.13, "mean_absolute_difference_as_percent_of_the_mean_size": 0.0, "mean_absolute_difference_in_changes_between_members_as_percent_of_their_mean_size": 0.0}}}, {"quantity": "shift from free SiH3(NiPr2)'s N bonded to 2 C and Si, in eV", "methods_and_checks": ["Plane-wave PAW DFT in VASP 6.6.1, as the difference of total energies with and without a core hole, corrected on a surface for the hole's periodic images. Each functional takes the same structure, which r²SCAN+rVV10 in our DFT code relaxed, mostly from a learned potential's proposal. Each element's binding energies are tied to one measured line, so the functionals' agreement on their size shows little, and it's their changes between members that test them. The runs have a frozen core, and on our test molecules r²SCAN's 2p shifts of Al, Si, P and S were on average 6 to 7% larger than all-electron PySCF's, by up to 0.6 eV, and some metals' were off by as large a share or more. A small shift whose initial- and final-state parts nearly cancel can be off by a larger one. A member with unlike atoms of an element gives the sort that its note names. Unless the quantity names an element, that atom can be of another element from one member to the next, as the one that binds comes first. Outside metals each face has its own zero, its vacuum level, so a change of binding energy between faces includes that of their potentials, and spectra wouldn't show it as it stands. Members can differ in their site and coverage, and their own records have the known errors."], "members": [{"member": "Mo(110), with half a layer of O in threefold hollows (2×1)", "note": "1s of N in SiH3(NiPr2), bonded to 2 C and Si; counted from free SiH3(NiPr2)'s N bonded to 2 C and Si; its own record has a doubt; its sort is unchecked against measurements. With a hole in every cell the work function is under 2 eV, so the species probably draws too many electrons.", "r²SCAN": -0.29, "RPBE": -0.36, "PBEsol": -0.27}, {"member": "Ru(0001), with a quarter layer of O in hcp hollows (2×2)", "note": "1s of N in SiH3(NiPr2), bonded to 2 C and Si; counted from free SiH3(NiPr2)'s N bonded to 2 C and Si; its own record has a doubt; its sort is unchecked against measurements. With a hole in every cell the work function is under 2 eV, so the species probably draws too many electrons.", "r²SCAN": -0.41, "RPBE": -0.48, "PBEsol": -0.36}], "agreement": {"margin": 0.1, "all methods": {"on_each_member's_sign": {"agree": 2, "disagree": 0}, "on_each_pair's_order": {"agree": 0, "disagree": 0, "too_close_to_tell": 1}}, "RPBE against r²SCAN": {"on_each_member's_sign": {"agree": 2, "disagree": 0}, "on_each_pair's_order": {"agree": 1, "disagree": 0}, "mean_difference": -0.07, "mean_absolute_difference_as_percent_of_the_mean_size": 20.0, "mean_absolute_difference_in_changes_between_members_as_percent_of_their_mean_size": 0.0}, "PBEsol against r²SCAN": {"on_each_member's_sign": {"agree": 2, "disagree": 0}, "on_each_pair's_order": {"agree": 0, "disagree": 0, "too_close_to_tell": 1}, "mean_difference": 0.035, "mean_absolute_difference_as_percent_of_the_mean_size": 10.0, "mean_absolute_difference_in_changes_between_members_as_percent_of_their_mean_size": 25.0}}}, {"quantity": "C 1s binding energy from the Fermi level, in eV", "methods_and_checks": ["Plane-wave PAW DFT in VASP 6.6.1, as the difference of total energies with and without a core hole, corrected on a surface for the hole's periodic images. Each functional takes the same structure, which r²SCAN+rVV10 in our DFT code relaxed, mostly from a learned potential's proposal. Each element's binding energies are tied to one measured line, so the functionals' agreement on their size shows little, and it's their changes between members that test them. The runs have a frozen core, and on our test molecules r²SCAN's 2p shifts of Al, Si, P and S were on average 6 to 7% larger than all-electron PySCF's, by up to 0.6 eV, and some metals' were off by as large a share or more. A small shift whose initial- and final-state parts nearly cancel can be off by a larger one. A member with unlike atoms of an element gives the sort that its note names. Unless the quantity names an element, that atom can be of another element from one member to the next, as the one that binds comes first. Outside metals each face has its own zero, its vacuum level, so a change of binding energy between faces includes that of their potentials, and spectra wouldn't show it as it stands. Members can differ in their site and coverage, and their own records have the known errors."], "members": [{"member": "Mo(110), with half a layer of O in threefold hollows (2×1)", "note": "1s of C in SiH3(NiPr2), bonded to H, N and 2 C; its own record has a doubt; its sort is unchecked against measurements. With a hole in every cell the work function is under 2 eV, so the species probably draws too many electrons.", "r²SCAN": 286.03, "RPBE": 286.2, "PBEsol": 286.08}, {"member": "Ru(0001), with a quarter layer of O in hcp hollows (2×2)", "note": "1s of C in SiH3(NiPr2), bonded to H, N and 2 C; its own record has a doubt; its sort is unchecked against measurements. With a hole in every cell the work function is under 2 eV, so the species probably draws too many electrons.", "r²SCAN": 285.71, "RPBE": 285.77, "PBEsol": 285.72}], "agreement": {"margin": 0.1, "all methods": {"on_each_member's_sign": {"agree": 2, "disagree": 0}, "on_each_pair's_order": {"agree": 1, "disagree": 0}}, "RPBE against r²SCAN": {"on_each_member's_sign": {"agree": 2, "disagree": 0}, "on_each_pair's_order": {"agree": 1, "disagree": 0}, "mean_difference": 0.115, "mean_absolute_difference_as_percent_of_the_mean_size": 0.0, "mean_absolute_difference_in_changes_between_members_as_percent_of_their_mean_size": 34.4}, "PBEsol against r²SCAN": {"on_each_member's_sign": {"agree": 2, "disagree": 0}, "on_each_pair's_order": {"agree": 1, "disagree": 0}, "mean_difference": 0.03, "mean_absolute_difference_as_percent_of_the_mean_size": 0.0, "mean_absolute_difference_in_changes_between_members_as_percent_of_their_mean_size": 12.5}}}, {"quantity": "shift from free SiH3(NiPr2)'s C bonded to H, N and 2 C, in eV", "methods_and_checks": ["Plane-wave PAW DFT in VASP 6.6.1, as the difference of total energies with and without a core hole, corrected on a surface for the hole's periodic images. Each functional takes the same structure, which r²SCAN+rVV10 in our DFT code relaxed, mostly from a learned potential's proposal. Each element's binding energies are tied to one measured line, so the functionals' agreement on their size shows little, and it's their changes between members that test them. The runs have a frozen core, and on our test molecules r²SCAN's 2p shifts of Al, Si, P and S were on average 6 to 7% larger than all-electron PySCF's, by up to 0.6 eV, and some metals' were off by as large a share or more. A small shift whose initial- and final-state parts nearly cancel can be off by a larger one. A member with unlike atoms of an element gives the sort that its note names. Unless the quantity names an element, that atom can be of another element from one member to the next, as the one that binds comes first. Outside metals each face has its own zero, its vacuum level, so a change of binding energy between faces includes that of their potentials, and spectra wouldn't show it as it stands. Members can differ in their site and coverage, and their own records have the known errors."], "members": [{"member": "Mo(110), with half a layer of O in threefold hollows (2×1)", "note": "1s of C in SiH3(NiPr2), bonded to H, N and 2 C; counted from free SiH3(NiPr2)'s C bonded to H, N and 2 C; its own record has a doubt; its sort is unchecked against measurements. With a hole in every cell the work function is under 2 eV, so the species probably draws too many electrons.", "r²SCAN": -0.24, "RPBE": -0.18, "PBEsol": -0.2}, {"member": "Ru(0001), with a quarter layer of O in hcp hollows (2×2)", "note": "1s of C in SiH3(NiPr2), bonded to H, N and 2 C; counted from free SiH3(NiPr2)'s C bonded to H, N and 2 C; its own record has a doubt; its sort is unchecked against measurements. With a hole in every cell the work function is under 2 eV, so the species probably draws too many electrons.", "r²SCAN": -0.44, "RPBE": -0.49, "PBEsol": -0.4}], "agreement": {"margin": 0.1, "all methods": {"on_each_member's_sign": {"agree": 2, "disagree": 0}, "on_each_pair's_order": {"agree": 1, "disagree": 0}}, "RPBE against r²SCAN": {"on_each_member's_sign": {"agree": 2, "disagree": 0}, "on_each_pair's_order": {"agree": 1, "disagree": 0}, "mean_difference": 0.005, "mean_absolute_difference_as_percent_of_the_mean_size": 16.2, "mean_absolute_difference_in_changes_between_members_as_percent_of_their_mean_size": 55.0}, "PBEsol against r²SCAN": {"on_each_member's_sign": {"agree": 2, "disagree": 0}, "on_each_pair's_order": {"agree": 1, "disagree": 0}, "mean_difference": 0.04, "mean_absolute_difference_as_percent_of_the_mean_size": 11.8, "mean_absolute_difference_in_changes_between_members_as_percent_of_their_mean_size": 0.0}}}, {"quantity": "shift from free SiH3(NiPr2)'s C bonded to 3 H and C, in eV", "methods_and_checks": ["Plane-wave PAW DFT in VASP 6.6.1, as the difference of total energies with and without a core hole, corrected on a surface for the hole's periodic images. Each functional takes the same structure, which r²SCAN+rVV10 in our DFT code relaxed, mostly from a learned potential's proposal. Each element's binding energies are tied to one measured line, so the functionals' agreement on their size shows little, and it's their changes between members that test them. The runs have a frozen core, and on our test molecules r²SCAN's 2p shifts of Al, Si, P and S were on average 6 to 7% larger than all-electron PySCF's, by up to 0.6 eV, and some metals' were off by as large a share or more. A small shift whose initial- and final-state parts nearly cancel can be off by a larger one. A member with unlike atoms of an element gives the sort that its note names. Unless the quantity names an element, that atom can be of another element from one member to the next, as the one that binds comes first. Outside metals each face has its own zero, its vacuum level, so a change of binding energy between faces includes that of their potentials, and spectra wouldn't show it as it stands. Members can differ in their site and coverage, and their own records have the known errors."], "members": [{"member": "Mo(110), with half a layer of O in threefold hollows (2×1)", "note": "1s of C in SiH3(NiPr2), bonded to 3 H and C; counted from free SiH3(NiPr2)'s C bonded to 3 H and C; its own record has a doubt; its sort is unchecked against measurements. With a hole in every cell the work function is under 2 eV, so the species probably draws too many electrons.", "r²SCAN": -0.67, "RPBE": -0.72, "PBEsol": -0.66}, {"member": "Ru(0001), with a quarter layer of O in hcp hollows (2×2)", "note": "1s of C in SiH3(NiPr2), bonded to 3 H and C; counted from free SiH3(NiPr2)'s C bonded to 3 H and C; its own record has a doubt; its sort is unchecked against measurements. With a hole in every cell the work function is under 2 eV, so the species probably draws too many electrons.", "r²SCAN": -0.74, "RPBE": -0.79, "PBEsol": -0.71}], "agreement": {"margin": 0.1, "all methods": {"on_each_member's_sign": {"agree": 2, "disagree": 0}, "on_each_pair's_order": {"agree": 0, "disagree": 0, "too_close_to_tell": 1}}, "RPBE against r²SCAN": {"on_each_member's_sign": {"agree": 2, "disagree": 0}, "on_each_pair's_order": {"agree": 0, "disagree": 0, "too_close_to_tell": 1}, "mean_difference": -0.05, "mean_absolute_difference_as_percent_of_the_mean_size": 7.1, "mean_absolute_difference_in_changes_between_members_as_percent_of_their_mean_size": null}, "PBEsol against r²SCAN": {"on_each_member's_sign": {"agree": 2, "disagree": 0}, "on_each_pair's_order": {"agree": 0, "disagree": 0, "too_close_to_tell": 1}, "mean_difference": 0.02, "mean_absolute_difference_as_percent_of_the_mean_size": 2.8, "mean_absolute_difference_in_changes_between_members_as_percent_of_their_mean_size": null}}}, {"quantity": "shift from the substrate's own line, of a surface atom that the species has changed, in eV", "methods_and_checks": ["Plane-wave PAW DFT in VASP 6.6.1, as the difference of total energies with and without a core hole, corrected on a surface for the hole's periodic images. Each functional takes the same structure, which r²SCAN+rVV10 in our DFT code relaxed, mostly from a learned potential's proposal. Each element's binding energies are tied to one measured line, so the functionals' agreement on their size shows little, and it's their changes between members that test them. The runs have a frozen core, and on our test molecules r²SCAN's 2p shifts of Al, Si, P and S were on average 6 to 7% larger than all-electron PySCF's, by up to 0.6 eV, and some metals' were off by as large a share or more. A small shift whose initial- and final-state parts nearly cancel can be off by a larger one. A member with unlike atoms of an element gives the sort that its note names. Unless the quantity names an element, that atom can be of another element from one member to the next, as the one that binds comes first. Outside metals each face has its own zero, its vacuum level, so a change of binding energy between faces includes that of their potentials, and spectra wouldn't show it as it stands. Members can differ in their site and coverage, and their own records have the known errors."], "members": [{"member": "Mo(110), with half a layer of O in threefold hollows (2×1)", "note": "3d5/2 of surface Mo bonded to H, O and 10 Mo; its sort is unchecked against measurements", "r²SCAN": 0.13, "RPBE": 0.1, "PBEsol": 0.09}, {"member": "Ru(0001), with a quarter layer of O in hcp hollows (2×2)", "note": "3d5/2 of surface Ru bonded to H and 9 Ru, and to Si of the species; its sort is unchecked against measurements", "r²SCAN": -0.4, "RPBE": -0.37, "PBEsol": -0.36}], "agreement": {"margin": 0.1, "all methods": {"on_each_member's_sign": {"agree": 1, "disagree": 0, "too_close_to_tell": 1}, "on_each_pair's_order": {"agree": 1, "disagree": 0}}, "RPBE against r²SCAN": {"on_each_member's_sign": {"agree": 1, "disagree": 0, "too_close_to_tell": 1}, "on_each_pair's_order": {"agree": 1, "disagree": 0}, "mean_difference": 0.0, "mean_absolute_difference_as_percent_of_the_mean_size": 11.3, "mean_absolute_difference_in_changes_between_members_as_percent_of_their_mean_size": 11.3}, "PBEsol against r²SCAN": {"on_each_member's_sign": {"agree": 1, "disagree": 0, "too_close_to_tell": 1}, "on_each_pair's_order": {"agree": 1, "disagree": 0}, "mean_difference": 0.0, "mean_absolute_difference_as_percent_of_the_mean_size": 15.1, "mean_absolute_difference_in_changes_between_members_as_percent_of_their_mean_size": 15.1}}}]}